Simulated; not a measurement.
{"step": "Ir(CH2CHCH2)(CO)3* → Ir(CO)3* + CH2CHCH2*", "covered_by": "NH*, 14 in the cell, or 7.7 a nm²", "face": "Ir(211)", "about": "Part of a network of reactions for the thermal atomic layer deposition of Ir on itself. The slab was cut from the crystal at rev-vdW-DF2's lattice (a = 3.859 Å), and is 8.5 Å thick, with its lowest 50% of atoms held. It has (111) terraces three atoms wide, between (100) steps. In rev-vdW-DF2's tests of this slab with Cl, CO and an adatom, a finer k-mesh than the energies' moved an energy of adsorption by up to 0.008 eV (0.4%), a wider cell (where the site was the same) by 0.009 eV (0.5%), and more held layers by 0.02 eV (1.2%), where the percentages are of those energies' mean size.", "method": "Plane-wave PAW DFT in our DFT code. rev-vdW-DF2 made the structures and vibrations, from starts that learned potentials proposed, and r²SCAN+rVV10, optB88-vdW and RPBE are single points on those structures. optB88-vdW is close kin to rev-vdW-DF2, so their agreement shows little. RPBE has no dispersion, so it binds large fragments too weakly, to the slab and to each other. A star marks what is adsorbed. Energies are electronic, with no zero-point energy unless they say so. PET-MAD ran with D3 dispersion. The slab is Ir120, with its lowest 60 atoms held, in a cell of 1.82 nm² by 25 Å, with a dipole correction. Its k-mesh is 2×2 shifted for structures and 2×2 shifted for energies, which are extrapolated from a Gaussian smearing of 0.2 eV. Each energy had a search for lower electronic states. rev-vdW-DF2's also tested for a magnet, and the other methods have spin only where it found one. In a bond or a structure the slab's atoms are marked (s) and the layer's (l), and z is from the slab's highest atom under the layer alone. Atoms count as bonded within 1.22 times the sum of their covalent radii plus 0.1 Å, and hollows of different stacking aren't told apart. Wavenumbers are with the slab held still, so by the reduced mass the stretch of a bond to one of its atoms is too low, by up to about half where that atom is much the lighter. The layer is held still too, so the stretch of a heavy atom's bond to one of its light atoms can be several times too low. The layer's copies are spectators, and whatever the equation names is added to them. Every structure has that same count, which stay whole on the slab but are arranged anew, and its energy is taken against the layer alone, as its own search arranged it, which needn't be the lowest way. What is added can squeeze the spectators into the rest of a small cell, which can cost more than on a wide face at this coverage. Only a metal atom that is added, bare or in a complex, may bond to spectators, and not if one of its ligands is their like. Any other bond to one counts as another species, and so as another step. Whether such a layer would form, or last at a process's temperature, isn't tested here. Each reactant and product is at its lowest found, in a cell of its own with the whole layer. But Ir(CH2CHCH2)(CO)3* was sought by landing the free molecule, so a lower form may lie behind a barrier. A path may pass through such a form, and the values still count from the given one.", "the_layer_alone_in_rev-vdW-DF2": {"copies_by_their_bonds": {"N to 2 Ir": 7, "N to 3 Ir": 7}}, "search": "The learned potential PET-MAD began 32 scans, tried tops in 128 further arrangements of the spectators, and refined the lowest. Another search began from a low pose of Ir(CH2CHCH2)(CO)3* that DFT had relaxed. DFT tried only the lowest few paths, and a lower one may exist. Moves between sites, of the spectators too, are taken to be faster than the step.", "known_errors": ["Against 15 barriers of small molecules on Ru, Rh, Ir and NiAl, derived from measurements (three are those of functionals that match molecular beams, one of them RPBE), the mean absolute error was 0.41 eV (46% of the mean size) in rev-vdW-DF2, 0.50 (55%) in r²SCAN+rVV10, 0.35 (39%) in optB88-vdW and 0.16 (18%) in RPBE. On average rev-vdW-DF2 put the 7 from the gas 0.56 eV (77%) too low, the 5 splittings on the surface 0.29 eV (31%) too low and the 3 recombinations 0.28 eV (22%) too high. In rev-vdW-DF2, 29 differences between them of over 0.2 eV (0.87 on average) were 58% off, and 86% had the right sign. So rev-vdW-DF2 missed our pass mark (0.2 eV and 25%, with differences under 50% off and 85% right in sign). RPBE met it. Trends between faces are barely tested. No measured case had a halogen, a precursor or a large ligand, or was on Mo or a silicide.", "In all 26 whole reactions that were checked against tabulated enthalpies (of metal halides, carbonyls and RuO₄), all four methods put the way from the gaseous precursor to the film too far uphill, by a mean 1.6 to 1.9 eV a molecule (47% to 57% of the mean size). Their spread doesn't show this error, and how it's shared among the steps is unknown.", "That check is of clean faces. Among spectators only two values were checked, water's binding among O on Ru and CO's barrier to burning among O on Rh (with 0.44 of a layer, against the measured 0.5), and the mean absolute error was 0.18 eV (20% of the mean size) in rev-vdW-DF2, 0.33 (37%) in r²SCAN+rVV10, 0.18 (21%) in optB88-vdW and 0.27 (30%) in RPBE. These are too few for a pass.", "A lower arrangement may exist. A fragment that is no step's reactant has seldom had such a start.", "Of 161 random states and tops on covered faces, a search twice as long from another seed found one lower by over 0.1 eV for 29 (18%), by 1.12 eV at most, and only a higher one for 25. It found one for 1 of the 2 that had none.", "In 14 random cases with no spin in the narrower cells, VASP's r²SCAN+rVV10 gave the saddles' heights over their two ends within 0.008 eV of this program's on average (1.0% of their mean size), and 0.04 eV at worst."], "outcome": "The top is a saddle that was converged on DFT's forces, with a negative curvature along its mode. DFT relaxations from its two sides gave the structures before and after it. Those could stop at 0.05 eV/Å, so either may be a shelf and no true minimum.", "top_above_the_reactants_eV": {"covered": {"rev-vdW-DF2": 0.73, "r²SCAN+rVV10": 0.76, "optB88-vdW": 0.74, "RPBE": 0.81, "range": "0.08 eV, 11% of their mean size (0.03 eV without RPBE)"}, "clean": {"rev-vdW-DF2": 0.48, "r²SCAN+rVV10": 0.48, "optB88-vdW": 0.48, "RPBE": 0.44}}, "top_above_the_free_molecule_eV": {"covered": {"rev-vdW-DF2": -2.35, "r²SCAN+rVV10": -3.04, "optB88-vdW": -2.22, "RPBE": 0.62, "range": "3.66 eV, 178% of their mean size (0.82 eV without RPBE)", "signs": "differ, but only by RPBE's"}, "clean": {"rev-vdW-DF2": -4.08, "r²SCAN+rVV10": -4.8, "optB88-vdW": -3.93, "RPBE": -1.77}}, "rise_of_the_top_from_the_clean_face_eV": {"rev-vdW-DF2": 1.72, "r²SCAN+rVV10": 1.75, "optB88-vdW": 1.71, "RPBE": 2.39, "range": "0.68 eV, 36% of their mean size (0.04 eV without RPBE)", "signs": "agree"}, "entrance": "PET-MAD pressed the molecule through the layer onto the slab and lifted it off in several ways, and DFT relaxed only the highest point of the lowest one or two, with the height of its centre held and springs that keep its bonds from stretching far, which can raise it. A point whose layer then moved by over 0.8 Å is passed over, so the easiest way in may be lower. It lay 4.7 Å from the slab, and at -0.18 eV against the free molecule in rev-vdW-DF2. So no clear barrier over the gas was seen, but the potential may hide one further in. The layer moved by up to 0.5 Å in that relaxation, so a point further in may lie higher.", "rates": {"about": "By transition-state theory, at kT/h over the highest in free energy of the top and the two sides, with no tunnelling, diffusion or count of equivalent paths. Where two fragments meet, a constant is per site, and is to be multiplied by both coverages. The adsorbate's atoms vibrate harmonically on a rigid slab, with imaginary modes and those under 50 cm⁻¹ raised to that, which understates the entropy of what is loosely bound. They leave out the layer's own vibrations and the entropy of its arrangements. The products apart have no energy here, so no rise to them is counted.", "°C": [200, 300, 400], "forward": {"rev-vdW-DF2_zero_point_change_to_the_top_eV": -0.04, "rev-vdW-DF2_prefactor_over_the_top_at_300_°C_per_s": "1.3e+13", "log10_rate_constant_per_s": {"rev-vdW-DF2": [5.7, 7.0, 7.9], "r²SCAN+rVV10": [5.4, 6.7, 7.7], "optB88-vdW": [5.5, 6.9, 7.8], "RPBE": [4.8, 6.3, 7.3], "range": [0.9, 0.7, 0.6], "range_without_RPBE": [0.3, 0.3, 0.2]}}, "from_the_gas": {"about": "Of an ideal gas that is trapped at every collision, and then either leaves or takes this step, on 15 sites a nm². It assumes a free way to where the path begins, which may be a ready hole in the layer, so the real chance may be orders of magnitude lower.", "collisions_per_site_and_s_at_10_Pa": [4500.0, 4100.0, 3800.0], "log10_chance_per_collision_if_the_way_in_is_free": {"rev-vdW-DF2": [0.0, 0.0, 0.0], "r²SCAN+rVV10": [0.0, 0.0, 0.0], "optB88-vdW": [0.0, 0.0, 0.0], "RPBE": [-14.5, -13.2, -12.3], "range": [14.5, 13.2, 12.3], "range_without_RPBE": [0.0, 0.0, 0.0]}}}, "in_rev-vdW-DF2": {"apart": {"Ir(CH2CHCH2)(CO)3*": "Ir to 3 Ir; C to 1 Ir (×5)"}, "along_the_path": {"before": {"eV_against_the_top_on_the_structures_mesh": -0.11, "parting_Ir1–C2_Å": 2.23, "bonded": "Ir to 4 Ir; C to 1 Ir (×4)"}, "top": {"eV_against_the_top_on_the_structures_mesh": 0.0, "parting_Ir1–C2_Å": 2.52, "bonded": "Ir to 4 Ir; C to 1 Ir (×4)"}, "after": {"eV_against_the_top_on_the_structures_mesh": -1.34, "parting_Ir1–C2_Å": 3.55, "bonded": "Ir to 5 Ir; C to 1 Ir (×5)"}}, "at_the_top": {"bonds_to_the_slab_Å": {"Ir1–Ir(s)": [2.66, 2.79, 2.83, 2.83], "C5–Ir(s)": [2.17], "C7–Ir(s)": [2.12], "C10–Ir(s)": [1.98], "C14–Ir(s)": [2.01]}, "own_bonds_Å": {"C2–C5": 1.44, "C5–C7": 1.49, "Ir1–C10": 2.13, "C10–O11": 1.19, "Ir1–C12": 1.85, "C12–O13": 1.17, "Ir1–C14": 2.06, "C14–O15": 1.19}, "bader_charge_e": -0.62, "bader_charges_e": {"Ir1": 0.41, "C2": -0.08, "C5": -0.08, "C7": -0.12, "C10": 0.8, "O11": -1.11, "C12": 0.92, "O13": -1.12, "C14": 0.78, "O15": -1.11}, "work_function_eV": {"the_layer_alone": 3.64, "with_it": 4.08}, "wavenumbers_cm-1": "137i 60 71 75 80 101 110 124 137 178 224 247 256 370 372 398 418 432 446 453 476 511 523 540 560 664 779 843 904 989 1001 1034 1134 1175 1322 1393 1412 1732 1763 1938 2921 2974 3000 3034 3124", "to_the_nearest_spectators_Å": ["O13–H(l) 2.53", "H6–N(l) 2.65", "C14–N(l) 2.82"], "structure_Å": "Ir1 0.00 0.00 0.95; C2 -1.62 -1.20 2.46; H3 -2.22 -0.35 2.76; H4 -0.85 -1.46 3.19; C5 -2.34 -2.30 1.87; H6 -3.43 -2.22 1.93; C7 -1.79 -3.69 1.89; H8 -2.50 -4.44 2.27; H9 -0.84 -3.76 2.45; C10 1.64 1.34 1.13; O11 2.01 1.96 2.08; C12 1.08 -0.98 2.09; O13 1.70 -1.63 2.83; C14 -1.20 1.51 1.67; O15 -1.23 2.21 2.63; Ir(s) 0.25 -0.99 -1.68; Ir(s) 2.13 0.83 -0.72; Ir(s) -2.32 1.25 0.01; Ir(s) -1.90 -1.53 -0.11; Ir(s) -1.42 -4.15 -0.14; H(l) 1.51 -3.41 1.03; N(l) -5.24 -2.16 0.00; N(l) -3.77 2.36 0.88"}}, "doubts": ["Some of these results are doubtful; see the notes after them."], "notes_on_the_results": {"doubts": ["In rev-vdW-DF2 2 of 7 starts of Ir(CH2CHCH2)(CO)3* didn't stay as they were. The lowest of those became Ir(CH2CHCH2)(CO)2* + CO*, 0.10 eV above the given state, which may be short-lived.", "On PET-MAD 8 of 56 starts of Ir(CH2CHCH2)(CO)3* broke up, so it may split where it reaches the slab, as most of those starts put it in a ready hole in the layer. Its state is only the lowest that stayed whole.", "In rev-vdW-DF2 2 of 6 starts of Ir(CH2CHCH2)(CO)3* on the clean face didn't stay as they were. The lowest of those became Ir(CH2CHCH2)(CO)* + 2 CO*, 1.50 eV below the given state, which may be short-lived.", "On PET-MAD 45 of 112 starts of Ir(CH2CHCH2)(CO)3* on the clean face broke up, so it may split as it lands. Its state is only the lowest that stayed whole."]}, "run_times": ["a search for a fragment's layers with the learned potential PET-MAD (200 atoms): 4,865 s on 16 vCPUs (AMD EPYC).", "anneals by molecular dynamics, and relaxations with a learned potential, and not DFT (148 atoms): 34 s on one shared H100.", "relaxations with a learned potential, and not DFT (148 atoms): 1 s on one shared H100.", "rev-vdW-DF2 relaxation of a slab in our DFT code, 4 runs (148 atoms): 391 to 1,111 s each on 16 vCPUs (AMD EPYC, Intel Xeon).", "rev-vdW-DF2 single point on a slab in our DFT code, with a search for lower electronic states, 3 runs (148 to 163 atoms): 69 to 564 s each on 16 vCPUs (AMD EPYC, Intel Xeon).", "a search for a fragment's poses with the learned potential PET-MAD (135 atoms): 3,996 s on 16 vCPUs (Intel Xeon).", "a search for a step's saddles with the learned potential PET-MAD, 3 runs (135 to 163 atoms): 2,596 to 5,779 s each on 16 vCPUs (AMD EPYC, Intel Xeon).", "a search for a fragment's poses among spectators with the learned potential PET-MAD (163 atoms): 2,170 s on 16 vCPUs (AMD EPYC).", "rev-vdW-DF2 search for a saddle and its ends in our DFT code, with the learned potential PET-MAD choosing the steps, 2 runs (163 atoms): 2,285 to 4,788 s each on 16 vCPUs (AMD EPYC, Intel Xeon).", "r²SCAN+rVV10 single point on a slab in our DFT code, with a search for lower electronic states, 2 runs (148 to 163 atoms): 276 to 381 s each on 16 vCPUs (AMD EPYC, Intel Xeon).", "optB88-vdW single point on a slab in our DFT code, with a search for lower electronic states, 2 runs (148 to 163 atoms): 120 to 261 s each on 16 vCPUs (AMD EPYC, Intel Xeon).", "RPBE single point on a slab in our DFT code, with a search for lower electronic states, 2 runs (148 to 163 atoms): 81 to 83 s each on 16 vCPUs (AMD EPYC).", "rev-vdW-DF2 force constants of an adsorbate by finite differences in our DFT code, 3 runs (163 atoms): 1,327 to 2,435 s each on 16 vCPUs (AMD EPYC, Intel Xeon)."]}